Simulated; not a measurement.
{"formula": "BaPdF4", "space_group": "Fddd", "property": "spin–orbit splittings at the band edges", "method": {"name": "r²SCAN with spin–orbit coupling", "program": "dft", "known_error": "In our tests on 11 semiconductors with no atom heavier than tellurium, r²SCAN's split-off energies were typically 5% under the measured ones (in Carrier and Wei, arXiv:cond-mat/0403409), while its gaps are usually too narrow, and its spin splittings have had only one test against measurement (Sakano et al., arXiv:1205.3005)."}, "notes": ["The bands, and so the gap, were made self-consistent with spin–orbit coupling, with no atom moved.", "The crystal has an inversion, which with time reversal keeps every level twofold, so no band's spins are split.", "Coordinates of k are in the reciprocal axes of the conventional cell.", "The remaining notes are on the crystal's structure and ground state.", "In our tests on compounds of Rh, Ir, Pd, Pt or Au with oxygen or a halogen, the gap in r²SCAN was typically 30 to 50% narrower than HSE06's, which may itself be too wide."], "caution": "The crystal's structure or ground state is in some doubt; see the notes after the results.", "values": {"r²SCAN_gap_without_the_coupling_eV": 1.58, "r²SCAN_gap_with_the_coupling_eV": 1.54, "valence_top_at": "near k = (0.11, 0, 1)", "conduction_bottom_at": "near k = (0.02, 0.73, 0.02)", "valence_spin_splitting_meV": 0, "valence_spin_splitting_coefficient_α_eV_Å": 0, "conduction_spin_splitting_meV": 0, "conduction_spin_splitting_coefficient_α_eV_Å": 0}, "structure": {"origin_choice": 2, "cell": {"a": 7.407, "b": 9.3, "c": 11.935}, "sites": [["Ba", "8a", 0.125, 0.125, 0.125], ["Pd", "8b", 0.125, 0.125, 0.625], ["F", "32h", 0.07, 0.354, 0.9904]], "relaxed_in": "r²SCAN", "starting_structure": "a calculated one from the Alexandria database"}, "ground_state": {"method": "r²SCAN", "program": "dft", "energy_above_hull_meV_per_atom": 75, "magnetic_order": "none"}, "notes_on_the_results": {"notes": ["Without the coupling, neither edge is a threefold level that lies clear of the other bands, so no split-off energy is given.", "The remaining notes are on the crystal's structure and ground state.", "The crystal lies 75 meV per atom above another structure of this formula, one from the Materials Project in space group I4/mcm."]}, "run_times": {"this_property": ["r²SCAN+SOC single point with band energies (12 atoms, 45 k-points, with a search for the band edges over many further k-points): 17 s on 16 vCPUs (AMD EPYC)."]}}